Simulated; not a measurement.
{"formula": "AcAgHg", "space_group": "P-6m2", "property": "Bader charges", "method": {"name": "r²SCAN, with Bader's analysis of the density", "program": "our DFT code", "known_error": "In our tests on over 100 crystals, our DFT code's and VASP's mean charges of an element differed by 0.01 e in the median, and by about 0.3 e at most, in perchlorates, where our DFT code's match a calculation with all the electrons."}, "notes": ["A Bader charge is not an oxidation state: in a salt it's usually smaller, and in an alloy it also counts how the atoms share the space.", "Our own script averages the atoms' charges, and gives any maximum of the density on a bond between two like atoms of a non-metal or metalloid to those atoms.", "Electrons between the atoms, as in an electride, count as an atom's unless the density has a maximum there.", "The values leave out spin–orbit coupling."], "values": {"mean_charges_e": {"Ac": 1.63, "Ag": -0.68, "Hg": -0.95}, "mean_basin_volumes_Å3": {"Ac": 27.3, "Ag": 26.2, "Hg": 30.1}}, "structure": {"cell": {"a": 4.962, "c": 3.921}, "sites": [["Ac", "1a", 0, 0, 0], ["Ag", "1d", "1/3", "2/3", 0.5], ["Hg", "1f", "2/3", "1/3", 0.5]], "relaxed_in": "r²SCAN", "starting_structure": "a calculated one from the Open Quantum Materials Database"}, "ground_state": {"method": "r²SCAN", "program": "our DFT code", "energy_above_hull_meV_per_atom": 0, "magnetic_order": "none"}, "run_times": {"this_property": ["Our DFT code, r²SCAN single point with Bader charges (3 atoms, 3,332 k-points): 49 s on 4 vCPUs (Intel Xeon)."]}}